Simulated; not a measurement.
{"material": "amorphous Si₂₂Sb₁₂Se₃₉Te₂₇", "nominal_atomic_percent": {"Sb": 12.0, "Se": 39.0, "Si": 22.0, "Te": 27.0}, "how_its_cells_were_made": "A learned potential (a NEP) cooled 6 melts of about 100 atoms (starting temperature 1200 K) at 0.7 K/ps, under 0.3 GPa, and another, PET-MAD, annealed them. VASP, in r²SCAN+rVV10 without spin, then relaxed each glass's atoms and volume at 0 K. The melts were cooled under a load, which was chosen to bring six trial glasses near their measured densities. So fast a quench leaves more disorder than a real glass has, and the composition may really crystallise or unmix.", "cell": "Number 5 of 6. One cell's values scatter about the glass's.", "atoms_in_the_cell": {"Sb": 12, "Se": 39, "Si": 22, "Te": 27}, "structure": {"method": "A learned potential's quench, last relaxed in r²SCAN+rVV10 by our DFT code.", "cubic_cell_side_angstrom": 14.862, "positions_angstrom": {"Sb": [[6.4, 9.67, 5.78], [9.1, 5.47, 12.79], [0.69, 11.32, 8.39], [2.72, 11.66, 12.23], [8.3, 11.48, 0.24], [11.97, 9.18, 10.87], [9.71, 10.4, 7.49], [5.57, 14.55, 13.34], [1.04, 0.51, 0.46], [11.98, 0.35, 10.79], [12.05, 2.54, 5.08], [6.09, 3.38, 11.12]], "Se": [[7.36, 11.25, 8.6], [13.55, 8.84, 3.49], [3.65, 0.83, 4.71], [0.9, 5.27, 12.36], [3.75, 5.92, 14.27], [14.73, 6.42, 5.76], [14.67, 12.34, 10.72], [1.11, 4.69, 8.85], [9.3, 7.55, 2.97], [2.4, 2.59, 1.4], [0.42, 6.13, 1.23], [1.74, 9.69, 5.76], [6.84, 5.27, 1.93], [13.85, 2.88, 14.42], [0.23, 12.39, 4.06], [11.82, 13.6, 4.51], [7.08, 3.85, 13.45], [12.01, 8.16, 0.36], [12.47, 14.28, 13.19], [4.34, 3.17, 7.43], [9.59, 8.32, 10.05], [10.96, 2.44, 12.06], [2.92, 13.89, 1.61], [10.19, 4.96, 0.24], [0.98, 2.71, 5.58], [3.7, 2.75, 11.98], [6.98, 6.12, 5.75], [12.83, 3.66, 7.32], [6.87, 14.73, 6.68], [2.08, 10.05, 2.14], [10.99, 1.5, 0.99], [2.58, 14.24, 12.05], [14.76, 1.43, 10.81], [8.84, 0.12, 3.36], [14.24, 0.57, 2.51], [8.84, 4.96, 8.61], [14.11, 11.48, 14.85], [1.43, 8.76, 13.45], [5.83, 1.52, 1.67]], "Si": [[1.29, 7.75, 6.95], [9.06, 5.36, 6.34], [12.03, 10.45, 14.83], [13.06, 2.31, 1.64], [3.27, 3.06, 5.28], [0.54, 9.67, 0.48], [0.9, 14.39, 10.42], [13.49, 12.6, 5.72], [14.07, 8.07, 1.39], [10.45, 6.6, 8.81], [3.31, 5.02, 8.28], [3.16, 4.93, 12.28], [7.21, 6.79, 3.57], [7.12, 14.53, 1.91], [0.53, 10.14, 3.85], [8.49, 13.87, 5.33], [6.08, 12.75, 7.5], [1.56, 6.56, 14.13], [8.65, 6.41, 1.07], [3.67, 1.02, 2.41], [12.04, 1.54, 13.84], [0.11, 4.38, 6.81]], "Te": [[6.3, 12.2, 2.22], [12.86, 10.36, 6.65], [1.89, 14.36, 8.03], [3.4, 10.86, 9.51], [14.04, 14.57, 7.2], [3.64, 6.95, 6.71], [12.63, 5.86, 9.8], [10.55, 14.52, 6.56], [5.53, 11.78, 12.8], [10.87, 7.1, 6.35], [8.07, 7.86, 13.96], [11.27, 12.01, 9.2], [4.6, 13.45, 9.42], [0.67, 8.54, 9.29], [12.33, 6.78, 12.41], [12.89, 4.35, 3.1], [3.9, 4.62, 3.57], [6.74, 0.63, 10.93], [9.31, 3.33, 4.95], [5.5, 8.63, 3.34], [9.42, 13.69, 10.41], [4.6, 11.77, 5.71], [4.26, 6.19, 10.36], [10.71, 11.72, 1.68], [8.73, 11.36, 4.86], [10.83, 11.0, 12.72], [8.28, 14.32, 14.44]]}}, "density": {"method": "The volume that VASP's r²SCAN+rVV10 gave after the learned potential's quench.", "known_error": "It was about 4% under the measured density in 32 chalcogenide glasses and films.", "g_per_cm3": 4.35}, "thermal_conductivity": {"method": "Calculated by the harmonic theory of Allen and Feldman, in r²SCAN+rVV10 without spin, by our plane-wave PAW DFT code. That relaxed the cell's atoms again at its volume, to 0.003 eV/Å, and found its force constants by perturbation theory, at 300 eV and Γ. They were interpolated to 4×4×4 wavevectors, with the long-ranged forces of the Born charges. A mode's diffusivity sums its couplings to the others by the heat flux, and we gave that sum's delta function a Gaussian's standard deviation of 0.39 meV, which is four spacings of the lower half of the modes. The modes have Bose–Einstein statistics, and the structure is frozen at every temperature. Anharmonicity, the long free paths of sound waves, any electrons' heat and a film's interfaces are left out.", "known_error": "It usually reads low, and it failed its check on changes. For about 35 chalcogenide glasses and films at room temperature, it gave a median of about 0.75 of the measured value, and 0.6 to 1.15 for eight in ten. Most bulk selenides read about 0.7, as did Ge₂Sb₂Te₅, the best-measured film, while one laboratory's films and two Te-rich glasses mostly read high. It followed the changes among bulk Ge–Ga–Se glasses, but among like tellurides it did worse than assuming none. Other temperatures are unchecked, and many such glasses soften or crystallise below 600 K.", "at_300_k_w_per_m_k": 0.129, "along_x_y_and_z_at_300_k_w_per_m_k": [0.132, 0.109, 0.145], "by_temperature_w_per_m_k": {"100 K": 0.116, "150 K": 0.122, "200 K": 0.126, "250 K": 0.128, "300 K": 0.129, "400 K": 0.13, "500 K": 0.131, "600 K": 0.131}}, "dielectric_response": {"method": "Perturbation theory in r²SCAN+rVV10 by our DFT code, on one shifted k-point, with the ions' part from the harmonic modes at Γ. One soft mode can dominate that part in a cell.", "known_error": "These weren't checked against measurements, and defect levels in a quenched cell's gap can inflate them. In 99 chalcogenide cells the electronic constant was a median 6% above that of a method in VASP, and the static one 9%. In this cell, the program warned that the k-points may be too few for this response.", "electronic_dielectric_constant": 8.13, "static_dielectric_constant": 14.2, "mean_born_charges_e": {"Sb": 2.76, "Se": -1.45, "Si": 2.31, "Te": -1.01}}, "run_times": ["r²SCAN+rVV10 relaxation, perturbation theory with a field and Allen–Feldman sums in our DFT code (100 atoms): 1,026 s on 16 vCPUs (AMD EPYC)."]}